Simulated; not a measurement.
{"formula": "Y4Ni6Al23", "space_group": "C2/m", "property": "surface energy and work function", "of": {"face": "(2 0 -1)", "terminations": ["Al, with Al at 0.20 Å and Al at 0.40 Å beneath it as cut", "Al, with Al at 0.25 Å and Al at 0.90 Å beneath it as cut"]}, "method": {"name": "r²SCAN on a slab", "program": "dft", "known_error": "In our r²SCAN tests, work functions were 0.2 eV too low on average and up to 0.7 (37 faces of 16 crystals), and five elements' mean surface energies within 21% of measurement; compounds' are untested."}, "notes": ["The slab has no spin, so any moment that Ni would take up at the face is left out.", "The surface stress is rough: in our test on one face of a metal, it went from 0.8 to 1.9 N/m with the mesh and the thickness.", "The cut parts a slightly buckled plane of atoms, and a face that ends in the whole plane can have very different values.", "The slab's two sides differ, so its energy and stress are their means, and any pair of numbers is in the order of the terminations.", "The slab is bare and stoichiometric. A learned potential (PET-OMat) chose its cut and starting positions, from which r²SCAN relaxed it, with its middle held. A reconstruction may have been missed, and no other thickness was tried."], "structure": {"cell": {"a": 15.768, "b": 4.051, "c": 18.181, "beta": 112.92}, "sites": [["Y", "4i", 0.2646, 0, 0.7181], ["Y", "4i", 0.4275, 0, 0.0936], ["Ni", "4i", 0.0074, 0, 0.6367], ["Ni", "4i", 0.2269, 0, 0.8988], ["Ni", "4i", 0.3109, 0, 0.4322], ["Al", "2a", 0, 0, 0], ["Al", "4i", 0.0807, 0, 0.1869], ["Al", "4i", 0.09, 0, 0.551], ["Al", "4i", 0.0907, 0, 0.7801], ["Al", "4i", 0.1448, 0, 0.3579], ["Al", "4i", 0.2017, 0, 0.0208], ["Al", "4i", 0.255, 0, 0.546], ["Al", "4i", 0.2753, 0, 0.1756], ["Al", "4i", 0.3769, 0, 0.9047], ["Al", "4i", 0.391, 0, 0.3376], ["Al", "4i", 0.4321, 0, 0.5599], ["Al", "4i", 0.4677, 0, 0.7179]], "relaxed_in": "r²SCAN", "starting_structure": "a calculated one from the Materials Project", "slab": {"atoms": 66, "thickness_A": 15.8, "surface_cell": {"a": 4.05, "b": 16.89, "gamma": 83.1}}}, "values": {"mean_surface_energy_J_per_m2": 1.57, "work_function_eV": [4.19, 4.12], "mean_tensile_surface_stress_averaged_over_directions_N_per_m": 1.6, "outer_atoms_move_out_from_slab_middle_A": [{"Al": -0.3}, {"Al": 0.0}]}, "ground_state": {"method": "r²SCAN", "program": "dft", "energy_above_hull_meV_per_atom": 4, "magnetic_order": "none"}, "notes_on_the_results": {"notes": ["The cut breaks 26.5 Al–Al (2.59 to 3.15 Å), 20.6 Y–Al (3.07 to 3.21 Å) and 5.9 Ni–Al (2.43 to 2.55 Å) bonds per nm², for the two new faces together.", "Another cut of this face gives 1.62 J/m², as the mean of its two sides."]}, "run_times": {"this_property": ["The learned potential PET-OMat, first guess at the structure, which DFT may not use (33 atoms): 9 s on 4 vCPUs (AMD EPYC).", "The learned potential PET-OMat, screening and relaxations of candidate slabs, 5 runs: from 10 s (at most 112 atoms) to 6.2 min (at most 112 atoms, 12 faces) on 16 vCPUs (AMD EPYC), summing to 12 min.", "r²SCAN relaxation in a fixed cell, 4 runs (cell with vacuum): from 36 s (33 atoms, 45 k-points, 5 steps) to 3.6 min (198 atoms, 6 k-points, 5 steps) on 16 vCPUs (AMD EPYC), summing to 8.9 min.", "r²SCAN single point, 7 runs: from 49 s (33 atoms, 98 k-points, cell with vacuum) to 3.3 min (198 atoms, 12 k-points, cell with vacuum) on 16 vCPUs (AMD EPYC), summing to 14 min.", "Together these used 9.3 vCPU-hours.", "These runs were for 4 cuts of its faces together."]}}